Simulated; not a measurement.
{"series": "Core levels after adsorption of Si2Cl6 on β-Si₃N₄(0001)", "what_changes": "how the surface is ended", "about": "These values are gathered from the members' own records, and the series may have further members that aren't given here. A pair of members is compared in the methods that have both. The methods disagree on it if two put it in opposite orders, each by more than any stated margin, and it's otherwise too close to tell if one is within that margin. Signs are counted likewise. A percentage is null where the mean size is within the margin. Agreement between methods doesn't show that they're right.", "quantities": [{"quantity": "Si 2p3/2 binding energy from the clean face's vacuum level, in eV", "methods_and_checks": ["Plane-wave PAW DFT in VASP 6.6.1, as the difference of total energies with and without a core hole, corrected on a surface for the hole's periodic images. Each functional takes the same structure, which r²SCAN+rVV10 in our DFT code relaxed, mostly from a learned potential's proposal. Each element's binding energies are tied to one measured line, so the functionals' agreement on their size shows little, and it's their changes between members that test them. The runs have a frozen core, and on our test molecules r²SCAN's 2p shifts of Al, Si, P and S were on average 6 to 7% larger than all-electron PySCF's, by up to 0.6 eV, and some metals' were off by as large a share or more. A small shift whose initial- and final-state parts nearly cancel can be off by a larger one. A member with unlike atoms of an element gives the sort that its note names. Unless the quantity names an element, that atom can be of another element from one member to the next, as the one that binds comes first. Outside metals each face has its own zero, its vacuum level, so a change of binding energy between faces includes that of their potentials, and spectra wouldn't show it as it stands. Members can differ in their site and coverage, and their own records have the known errors."], "members": [{"member": "bare β-Si₃N₄(0001)", "note": "2p3/2 of Si in Si2Cl6, bonded to 3 Cl and Si, and to N of the surface; its own record has a doubt; its sort is unchecked against measurements", "r²SCAN": 107.72, "HSE06": 107.87, "PBEsol": 107.61}, {"member": "β-Si₃N₄(0001) with 6.0 NH₂ and 6.0 NH per nm²", "note": "2p3/2 of Si in Si2Cl6, bonded to 3 Cl and Si, and to N of the surface; its own record has a doubt; its sort is unchecked against measurements", "r²SCAN": 106.59, "HSE06": 106.71, "PBEsol": 106.43}, {"member": "β-Si₃N₄(0001) with 6.0 OH and 6.0 NH per nm²", "note": "2p3/2 of Si in Si2Cl6, bonded to 3 Cl and Si, and to O of the surface; its own record has a doubt; its sort is unchecked against measurements", "r²SCAN": 108.19, "HSE06": 108.31, "PBEsol": 108.04}], "agreement": {"margin": 0.1, "all methods": {"on_each_member's_sign": {"agree": 3, "disagree": 0}, "on_each_pair's_order": {"agree": 3, "disagree": 0}}, "HSE06 against r²SCAN": {"on_each_member's_sign": {"agree": 3, "disagree": 0}, "on_each_pair's_order": {"agree": 3, "disagree": 0}, "mean_difference": 0.13, "mean_absolute_difference_as_percent_of_the_mean_size": 0.1, "mean_absolute_difference_in_changes_between_members_as_percent_of_their_mean_size": 1.9}, "PBEsol against r²SCAN": {"on_each_member's_sign": {"agree": 3, "disagree": 0}, "on_each_pair's_order": {"agree": 3, "disagree": 0}, "mean_difference": -0.14, "mean_absolute_difference_as_percent_of_the_mean_size": 0.1, "mean_absolute_difference_in_changes_between_members_as_percent_of_their_mean_size": 3.1}}}, {"quantity": "shift from free Si2Cl6's Si bonded to 3 Cl and Si, in eV", "methods_and_checks": ["Plane-wave PAW DFT in VASP 6.6.1, as the difference of total energies with and without a core hole, corrected on a surface for the hole's periodic images. Each functional takes the same structure, which r²SCAN+rVV10 in our DFT code relaxed, mostly from a learned potential's proposal. Each element's binding energies are tied to one measured line, so the functionals' agreement on their size shows little, and it's their changes between members that test them. The runs have a frozen core, and on our test molecules r²SCAN's 2p shifts of Al, Si, P and S were on average 6 to 7% larger than all-electron PySCF's, by up to 0.6 eV, and some metals' were off by as large a share or more. A small shift whose initial- and final-state parts nearly cancel can be off by a larger one. A member with unlike atoms of an element gives the sort that its note names. Unless the quantity names an element, that atom can be of another element from one member to the next, as the one that binds comes first. Outside metals each face has its own zero, its vacuum level, so a change of binding energy between faces includes that of their potentials, and spectra wouldn't show it as it stands. Members can differ in their site and coverage, and their own records have the known errors."], "members": [{"member": "bare β-Si₃N₄(0001)", "note": "2p3/2 of Si in Si2Cl6, bonded to 3 Cl and Si, and to N of the surface; counted from free Si2Cl6's Si bonded to 3 Cl and Si; its own record has a doubt; its sort is unchecked against measurements", "r²SCAN": -1.46, "HSE06": -1.42, "PBEsol": -1.44}, {"member": "β-Si₃N₄(0001) with 6.0 NH₂ and 6.0 NH per nm²", "note": "2p3/2 of Si in Si2Cl6, bonded to 3 Cl and Si, and to N of the surface; counted from free Si2Cl6's Si bonded to 3 Cl and Si; its own record has a doubt; its sort is unchecked against measurements", "r²SCAN": -2.59, "HSE06": -2.59, "PBEsol": -2.62}, {"member": "β-Si₃N₄(0001) with 6.0 OH and 6.0 NH per nm²", "note": "2p3/2 of Si in Si2Cl6, bonded to 3 Cl and Si, and to O of the surface; counted from free Si2Cl6's Si bonded to 3 Cl and Si; its own record has a doubt; its sort is unchecked against measurements", "r²SCAN": -0.99, "HSE06": -0.98, "PBEsol": -1.01}], "agreement": {"margin": 0.1, "all methods": {"on_each_member's_sign": {"agree": 3, "disagree": 0}, "on_each_pair's_order": {"agree": 3, "disagree": 0}}, "HSE06 against r²SCAN": {"on_each_member's_sign": {"agree": 3, "disagree": 0}, "on_each_pair's_order": {"agree": 3, "disagree": 0}, "mean_difference": 0.0167, "mean_absolute_difference_as_percent_of_the_mean_size": 1.0, "mean_absolute_difference_in_changes_between_members_as_percent_of_their_mean_size": 2.5}, "PBEsol against r²SCAN": {"on_each_member's_sign": {"agree": 3, "disagree": 0}, "on_each_pair's_order": {"agree": 3, "disagree": 0}, "mean_difference": -0.01, "mean_absolute_difference_as_percent_of_the_mean_size": 1.4, "mean_absolute_difference_in_changes_between_members_as_percent_of_their_mean_size": 3.1}}}, {"quantity": "Cl 2p3/2 binding energy from the clean face's vacuum level, in eV", "methods_and_checks": ["Plane-wave PAW DFT in VASP 6.6.1, as the difference of total energies with and without a core hole, corrected on a surface for the hole's periodic images. Each functional takes the same structure, which r²SCAN+rVV10 in our DFT code relaxed, mostly from a learned potential's proposal. Each element's binding energies are tied to one measured line, so the functionals' agreement on their size shows little, and it's their changes between members that test them. The runs have a frozen core, and on our test molecules r²SCAN's 2p shifts of Al, Si, P and S were on average 6 to 7% larger than all-electron PySCF's, by up to 0.6 eV, and some metals' were off by as large a share or more. A small shift whose initial- and final-state parts nearly cancel can be off by a larger one. A member with unlike atoms of an element gives the sort that its note names. Unless the quantity names an element, that atom can be of another element from one member to the next, as the one that binds comes first. Outside metals each face has its own zero, its vacuum level, so a change of binding energy between faces includes that of their potentials, and spectra wouldn't show it as it stands. Members can differ in their site and coverage, and their own records have the known errors."], "members": [{"member": "bare β-Si₃N₄(0001)", "note": "2p3/2 of Cl in Si2Cl6, bonded to Si, and to Si of the surface; the mean of 1 at 205.49 and 2 at 205.97 in r²SCAN; its own record has a doubt; its sort is unchecked against measurements", "r²SCAN": 205.81, "HSE06": 205.8, "PBEsol": 205.78}, {"member": "β-Si₃N₄(0001) with 6.0 NH₂ and 6.0 NH per nm²", "note": "2p3/2 of Cl in Si2Cl6, bonded to Si; the mean of 2 at 202.32 and 4 at 203.94 in r²SCAN; its own record has a doubt; its sort is unchecked against measurements", "r²SCAN": 203.4, "HSE06": 203.37, "PBEsol": 203.39}, {"member": "β-Si₃N₄(0001) with 6.0 OH and 6.0 NH per nm²", "note": "2p3/2 of Cl in Si2Cl6, bonded to Si; the mean of 1 at 203.77 and 5 at 205.27 in r²SCAN; its own record has a doubt; its sort is unchecked against measurements", "r²SCAN": 205.02, "HSE06": 205.01, "PBEsol": 205.01}], "agreement": {"margin": 0.1, "all methods": {"on_each_member's_sign": {"agree": 3, "disagree": 0}, "on_each_pair's_order": {"agree": 3, "disagree": 0}}, "HSE06 against r²SCAN": {"on_each_member's_sign": {"agree": 3, "disagree": 0}, "on_each_pair's_order": {"agree": 3, "disagree": 0}, "mean_difference": -0.0167, "mean_absolute_difference_as_percent_of_the_mean_size": 0.0, "mean_absolute_difference_in_changes_between_members_as_percent_of_their_mean_size": 0.8}, "PBEsol against r²SCAN": {"on_each_member's_sign": {"agree": 3, "disagree": 0}, "on_each_pair's_order": {"agree": 3, "disagree": 0}, "mean_difference": -0.0167, "mean_absolute_difference_as_percent_of_the_mean_size": 0.0, "mean_absolute_difference_in_changes_between_members_as_percent_of_their_mean_size": 0.8}}}, {"quantity": "shift from free Si2Cl6's Cl bonded to Si, in eV", "methods_and_checks": ["Plane-wave PAW DFT in VASP 6.6.1, as the difference of total energies with and without a core hole, corrected on a surface for the hole's periodic images. Each functional takes the same structure, which r²SCAN+rVV10 in our DFT code relaxed, mostly from a learned potential's proposal. Each element's binding energies are tied to one measured line, so the functionals' agreement on their size shows little, and it's their changes between members that test them. The runs have a frozen core, and on our test molecules r²SCAN's 2p shifts of Al, Si, P and S were on average 6 to 7% larger than all-electron PySCF's, by up to 0.6 eV, and some metals' were off by as large a share or more. A small shift whose initial- and final-state parts nearly cancel can be off by a larger one. A member with unlike atoms of an element gives the sort that its note names. Unless the quantity names an element, that atom can be of another element from one member to the next, as the one that binds comes first. Outside metals each face has its own zero, its vacuum level, so a change of binding energy between faces includes that of their potentials, and spectra wouldn't show it as it stands. Members can differ in their site and coverage, and their own records have the known errors."], "members": [{"member": "bare β-Si₃N₄(0001)", "note": "2p3/2 of Cl in Si2Cl6, bonded to Si, and to Si of the surface; the mean of 1 at -0.97 and 2 at -0.49 in r²SCAN; counted from free Si2Cl6's Cl bonded to Si; its own record has a doubt; its sort is unchecked against measurements", "r²SCAN": -0.65, "HSE06": -0.66, "PBEsol": -0.64}, {"member": "β-Si₃N₄(0001) with 6.0 NH₂ and 6.0 NH per nm²", "note": "2p3/2 of Cl in Si2Cl6, bonded to Si; the mean of 2 at -4.13 and 4 at -2.52 in r²SCAN; counted from free Si2Cl6's Cl bonded to Si; its own record has a doubt; its sort is unchecked against measurements", "r²SCAN": -3.06, "HSE06": -3.09, "PBEsol": -3.03}, {"member": "β-Si₃N₄(0001) with 6.0 OH and 6.0 NH per nm²", "note": "2p3/2 of Cl in Si2Cl6, bonded to Si; the mean of 1 at -2.69 and 5 at -1.19 in r²SCAN; counted from free Si2Cl6's Cl bonded to Si; its own record has a doubt; its sort is unchecked against measurements", "r²SCAN": -1.44, "HSE06": -1.46, "PBEsol": -1.41}], "agreement": {"margin": 0.1, "all methods": {"on_each_member's_sign": {"agree": 3, "disagree": 0}, "on_each_pair's_order": {"agree": 3, "disagree": 0}}, "HSE06 against r²SCAN": {"on_each_member's_sign": {"agree": 3, "disagree": 0}, "on_each_pair's_order": {"agree": 3, "disagree": 0}, "mean_difference": -0.02, "mean_absolute_difference_as_percent_of_the_mean_size": 1.2, "mean_absolute_difference_in_changes_between_members_as_percent_of_their_mean_size": 0.8}, "PBEsol against r²SCAN": {"on_each_member's_sign": {"agree": 3, "disagree": 0}, "on_each_pair's_order": {"agree": 3, "disagree": 0}, "mean_difference": 0.0233, "mean_absolute_difference_as_percent_of_the_mean_size": 1.4, "mean_absolute_difference_in_changes_between_members_as_percent_of_their_mean_size": 0.8}}}, {"quantity": "shift from the substrate's own line, of a surface atom that the species has changed, in eV", "methods_and_checks": ["Plane-wave PAW DFT in VASP 6.6.1, as the difference of total energies with and without a core hole, corrected on a surface for the hole's periodic images. Each functional takes the same structure, which r²SCAN+rVV10 in our DFT code relaxed, mostly from a learned potential's proposal. Each element's binding energies are tied to one measured line, so the functionals' agreement on their size shows little, and it's their changes between members that test them. The runs have a frozen core, and on our test molecules r²SCAN's 2p shifts of Al, Si, P and S were on average 6 to 7% larger than all-electron PySCF's, by up to 0.6 eV, and some metals' were off by as large a share or more. A small shift whose initial- and final-state parts nearly cancel can be off by a larger one. A member with unlike atoms of an element gives the sort that its note names. Unless the quantity names an element, that atom can be of another element from one member to the next, as the one that binds comes first. Outside metals each face has its own zero, its vacuum level, so a change of binding energy between faces includes that of their potentials, and spectra wouldn't show it as it stands. Members can differ in their site and coverage, and their own records have the known errors."], "members": [{"member": "bare β-Si₃N₄(0001)", "note": "2p3/2 of surface Si bonded to 3 N, and to Cl of the species; the mean of 1 at 0.10 and 2 at 1.04 in r²SCAN; its own record has a doubt; its sort is unchecked against measurements", "r²SCAN": 0.73, "HSE06": 0.77, "PBEsol": 0.68}, {"member": "β-Si₃N₄(0001) with 6.0 NH₂ and 6.0 NH per nm²", "note": "1s of surface N bonded to 2 H and Si, and to Si of the species; its own record has a doubt; its sort is unchecked against measurements", "r²SCAN": 2.81, "HSE06": 2.88, "PBEsol": 2.62}, {"member": "β-Si₃N₄(0001) with 6.0 OH and 6.0 NH per nm²", "note": "1s of surface N bonded to 2 H and 2 Si; its own record has a doubt; its sort is unchecked against measurements", "r²SCAN": 3.03, "HSE06": 3.04, "PBEsol": 2.81}], "agreement": {"margin": 0.1, "all methods": {"on_each_member's_sign": {"agree": 3, "disagree": 0}, "on_each_pair's_order": {"agree": 3, "disagree": 0}}, "HSE06 against r²SCAN": {"on_each_member's_sign": {"agree": 3, "disagree": 0}, "on_each_pair's_order": {"agree": 3, "disagree": 0}, "mean_difference": 0.04, "mean_absolute_difference_as_percent_of_the_mean_size": 1.8, "mean_absolute_difference_in_changes_between_members_as_percent_of_their_mean_size": 2.6}, "PBEsol against r²SCAN": {"on_each_member's_sign": {"agree": 3, "disagree": 0}, "on_each_pair's_order": {"agree": 3, "disagree": 0}, "mean_difference": -0.153, "mean_absolute_difference_as_percent_of_the_mean_size": 7.0, "mean_absolute_difference_in_changes_between_members_as_percent_of_their_mean_size": 7.4}}}]}